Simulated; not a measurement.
{"formula": "GdSbTe3", "space_group": "R3m", "property": "band gap", "method": {"name": "HSE06, without phonons or spin–orbit coupling, but for the values that name the coupling", "program": "dft", "known_error": "In our tests on 150 semiconductors to which it gave 1 to 4 eV, HSE06 missed the measured gap by 0.3 eV on average, and was up to about 1 eV too narrow in ionic ones."}, "notes": ["Whether the gap is direct is judged in the zone of the magnetic cell, which is 4 times as large as the crystal's primitive cell and folds its bands.", "That is with the moments along c, and is only an estimate, since a magnet's band edges may be other states in the two methods.", "The remaining notes are on the crystal's structure and ground state.", "r²SCAN+rVV10 can choose the wrong magnetic order, or give one to a crystal that really has none."], "caution": "The crystal's structure or ground state is in some doubt; see the notes after the results.", "structure": {"cell": {"a": 4.332, "c": 31.125}, "sites": [["Gd", "3a", 0, 0, 0], ["Sb", "3a", 0, 0, 0.2027], ["Te", "3a", 0, 0, 0.3872], ["Te", "3a", 0, 0, 0.6035], ["Te", "3a", 0, 0, 0.8172]], "relaxed_in": "r²SCAN+rVV10", "starting_structure": "a calculated one, made by putting other elements into a structure from the Materials Project or the Crystallography Open Database and relaxing it with the learned potential PET-OMat"}, "values": {"band_gap_eV": 1.1, "gap_type": "direct", "least_direct_gap_eV": 1.1, "band_gap_with_spin_orbit_eV": 0.61}, "ground_state": {"method": "r²SCAN+rVV10", "program": "dft", "energy_above_hull_meV_per_atom": 36, "band_gap_eV": 0.92, "band_gap_with_spin_orbit_eV": 0.42, "magnetic_order": "antiferromagnetic", "kind_of_order_is_decided_in_this_method": false}, "notes_on_the_results": {"notes": ["The gap with spin–orbit coupling is HSE06's, less the 0.49 eV that the coupling takes from the gap in r²SCAN+rVV10 on this structure.", "The remaining notes are on the crystal's structure and ground state.", "The magnetic order is undecided, since the lowest states are too close to rank with confidence.", "The ground state's band edges weren't searched for again with spin–orbit coupling, so its gap with that may be too wide."]}, "run_times": {"this_property": ["HSE06 single point with band energies (20 atoms, 15 k-points, bands at 8 k-points, spin-polarised): 2.3 min on 32 vCPUs (AMD EPYC).", "PBEsol+U single point (20 atoms, 6 k-points, spin-polarised): 29 s on 4 vCPUs (Intel Xeon Platinum 8488C).", "HSE06 single point (20 atoms, 15 k-points, spin-polarised): 3.7 min on 32 vCPUs (AMD EPYC).", "Together these used 3.2 vCPU-hours."]}}